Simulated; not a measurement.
{"formula": "Tl3Re2OCl10", "space_group": "I4/mmm", "property": "magnetic ground state among collinear orders", "method": {"name": "r²SCAN+rVV10", "program": "dft", "known_error": "On insulators without a U in our tests, it told rightly whether a magnet has a net moment or is an antiferromagnet in 124 of 135, missed measured ordered moments by 0.4 μB on average, and gave an order to 9 of 22 that really have none. Its competing phases and elements may have used any of our builds. Put on one zero, their energies agreed within 0.13 meV per atom in nine of ten, but about one magnetic run in fifty ended in another state."}, "notes": ["The moments are spins alone, and a site's is that within a sphere whose radius is about 0.4 of its atom's shortest bond. That holds only a third to three quarters of a 4d or 5d ion's spin.", "A label such as Cl2 counts that element's sites, in the structure's order.", "The values with spin–orbit coupling rest on a further run, with no atom moved and the spins started along c. All the others leave it out.", "Without a U, the gap in r²SCAN+rVV10 of a compound with moments on an open d shell can be several times too narrow.", "The magnetic orders were compared without spin–orbit coupling, which is strong on Re, and can change which is lowest."], "caution": "Some of these results are doubtful; see the notes after them.", "structure": {"cell": {"a": 6.959, "c": 17.197}, "sites": [["Tl", "2a", 0, 0, 0], ["Tl", "4d", 0, 0.5, 0.25], ["Re", "4e", 0, 0, 0.3933], ["O", "2b", 0, 0, 0.5], ["Cl", "4e", 0, 0, 0.2549], ["Cl", "16m", 0.2387, 0.2387, 0.3867]], "relaxed_in": "r²SCAN+rVV10", "starting_structure": "a calculated one, made by putting other elements into a structure from the Materials Project or the Crystallography Open Database and relaxing it with the learned potential PET-OMat"}, "values": {"magnetic_order": "antiferromagnetic", "kind_of_order_is_decided_in_this_method": true, "net_moment_μB_per_formula_unit": 0.0, "site_moments_μB": {"Re": [0.98, -0.98, 0.52, -0.52], "O": [0.06, -0.06], "Cl2": [0.05, -0.05, 0.0]}, "with_spin_orbit": {"sizes_of_spin_moments_μB": {"Re": {"from": 0.51, "to": 0.94}}}, "without_it_on_the_same_k_points": {"sizes_of_spin_moments_μB": {"Re": {"from": 0.52, "to": 0.98}}}, "list_of_orders": [{"order": "the ground state's order (spins opposed in all of the Re–Re pairs at 3.67 Å and 3/4 at 6.96 Å)", "energy_meV_per_magnetic_atom": -53}, {"order": "spins opposed in all of the Re–Re pairs at 3.67 Å and half at 6.96 Å", "energy_meV_per_magnetic_atom": -44}, {"order": "spins opposed in all of the Re–Re pairs at 3.67 Å and none at 6.96 Å", "energy_meV_per_magnetic_atom": -43}, {"order": "spins opposed in none of the Re–Re pairs at 3.67 Å and 3/4 at 6.96 Å (0.3 to 0.9 μB on Re)", "energy_meV_per_magnetic_atom": -11.4}, {"order": "parallel spins (0.3 to 0.9 μB on Re)", "energy_meV_per_magnetic_atom": 0}]}, "ground_state": {"method": "r²SCAN+rVV10", "program": "dft", "energy_above_hull_meV_per_atom": 39}, "notes_on_the_results": {"notes": ["By their coarse meshes of k-points, the list's energies can be several meV off.", "Spins are opposed in all of the Re–Re pairs at 3.67 Å. The spins form (112) layers 1.8 to 2.4 Å apart, two up and two down. The pairs that O bridges at over 140° are Re–O–Re at 3.67 Å (180°), all opposed.", "This is the lowest state found from 19 collinear starts. The list's distances and energies, per Re, are from rougher runs with fewer k-points, on one structure close to the final one. With the two compared states relaxed and with the full k-points, this state lies 44 meV per Re below parallel spins. The list leaves out further states, from −4.5 up.", "Parallel spins weren't found with it split alike, so the difference between the two isn't a coupling of spins alone.", "A distortion to a lower symmetry shifts atoms by up to 0.04 Å, which is averaged out in the structure that is given. Before that averaging, half of Re has 1 O at 1.87 Å and half has 1 O at 1.80 Å.", "The ground state's band edges weren't searched for again with spin–orbit coupling, so its gap with that may be too wide."]}}